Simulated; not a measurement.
{"formula": "CsIrO3", "space_group": "P6_3/mmc", "property": "relaxed structure and formation energy", "method": {"name": "r²SCAN", "program": "our DFT code", "known_error": "On oxides and halides in our tests, it missed measured formation enthalpies by 0.07 eV per atom and volumes by 1% on average. Its competing phases and elements may have used any of our builds. Put on one zero, their energies agreed within 0.13 meV per atom in nine of ten, but about one magnetic run in fifty ended in another state."}, "notes": ["A learned potential took the relaxation's first steps, and DFT finished it. No distortion of lower symmetry was looked for, except any that an order of spins or orbitals brings, so the crystal may be unstable against one.", "The values with spin–orbit coupling rest on a further run, with no atom moved. All the others leave it out. In our tests on six compounds, our DFT code and VASP differed by 0.01 eV per atom on average in the coupling's effect on the formation energy.", "The hull is built from a list of measured and predicted phases of these elements, in the same method. Most of those were relaxed by a learned potential and then loosely by DFT, which in a few left the potential's cell as it was.", "In our tests the cohesive energies of 22 transition metals missed by 0.4 eV per atom on average, and a compound carries its elements' errors in proportion.", "The states at the Fermi level are averaged over about 0.1 eV.", "The formation energy is relative to bcc Cs, fcc Ir and O₂ molecules."], "values": {"formation_energy_eV_per_atom": -1.178, "energy_above_hull_meV_per_atom": 0, "cohesive_energy_eV_per_atom": 4.44, "band_gap_eV": 0.0, "states_at_fermi_level_per_eV_per_atom": 0.46, "unenhanced_sommerfeld_coefficient_mJ_per_K2_per_mol_of_atoms": 1.09, "density_g_per_cm3": 6.82, "volume_Å3_per_atom": 18.16, "magnetic_order": "none", "list_of_orders": [{"order": "spins opposed in none of the Ir–Ir pairs at 2.56 Å and 2/3 at 6.40 Å (0.2 μB on Ir)", "energy_meV_per_magnetic_atom": -23}, {"order": "parallel spins (0.2 μB on Ir)", "energy_meV_per_magnetic_atom": -21}, {"order": "spins opposed in half of the Ir–Ir pairs at 2.56 Å and none at 6.40 Å (0.2 μB on Ir)", "energy_meV_per_magnetic_atom": -3.5}, {"order": "spins opposed in half of the Ir–Ir pairs at 2.56 Å and 2/3 at 6.40 Å (0.2 μB on Ir)", "energy_meV_per_magnetic_atom": -2.2}, {"order": "no moments", "energy_meV_per_magnetic_atom": 0}], "formation_energy_with_spin_orbit_eV_per_atom": -1.194, "band_gap_with_spin_orbit_eV": 0.0, "states_at_fermi_level_with_spin_orbit_per_eV_per_atom": 0.53, "dimensions_of_bonding": 3, "is_polar": false, "nearest_neighbours_Å": {"Ir–O": 1.97, "Cs–O": 3.22}, "neighbours": {"Cs": "12 O (6 at 3.22 and 6 at 3.37 Å) [distorted CsO₁₂ anticuboctahedron]", "Ir": "6 O at 1.97 Å [IrO₆ octahedron, angles 82 to 98°]", "O": "2 Ir at 1.97 Å (81° apart) and 4 Cs (2 at 3.22 and 2 at 3.37 Å)"}, "shortest_distances_of_other_pairs_Å": {"Ir–Ir": 2.56, "Cs–Ir": 3.91}, "lowest_mixture_of_other_formulas": [{"formula": "Cs3IrO5", "space_group": "Cmcm", "share_of_atoms": 0.6, "formation_energy_eV_per_atom": -1.322, "structure_is_from": "our own calculations"}, {"formula": "IrO2", "space_group": "P4_2/mnm", "share_of_atoms": 0.4, "formation_energy_eV_per_atom": -0.949, "structure_is_from": "the Materials Project"}], "energy_above_that_mixture_meV_per_atom": -5}, "structure": {"cell": {"a": 6.4, "c": 5.121}, "sites": [["Cs", "2c", "1/3", "2/3", 0.25], ["Ir", "2a", 0, 0, 0], ["O", "6h", 0.8645, 0.729, 0.25]], "relaxed_in": "r²SCAN", "before_relaxation": {"source": "a calculated one from the Alexandria database", "space_group": "P6_3/mmc", "cell": {"a": 6.534, "c": 5.203}, "sites": [["Cs", "2c", "1/3", "2/3", 0.25], ["Ir", "2a", 0, 0, 0], ["O", "6h", 0.8658, 0.7316, 0.25]]}}, "notes_on_the_results": {"notes": ["Through its 6 O, Ir shares faces with 2 Ir. That count leaves out Cs.", "Another structure of this formula, one built by analogy with a form of NaIrO₃, in space group Cmcm, lies 90 meV per atom above the crystal.", "The relaxed crystal is itself among the listed phases, one from Alexandria.", "This is the lowest state found from seven collinear starts. The list's distances and energies, per Ir, are from rougher runs with fewer k-points, on the structure relaxed from parallel spins. With the two compared states relaxed and with the full k-points, the lowest of them loses its moments."]}, "run_times": {"relaxation_and_ground_state": ["The learned potential PET-MAD, first guess at the structure, which DFT may not use (10 atoms): 7 s on 4 vCPUs (Intel Xeon).", "Our DFT code, r²SCAN single point, 9 runs: from 6 s (10 atoms, 150 k-points, light settings) to 17 s (10 atoms, 150 k-points, spin-polarised, light settings) on 4 vCPUs (Intel Xeon), summing to 1.8 min.", "Our DFT code, r²SCAN single point, 7 runs (spin-polarised): from 8 s (10 atoms, 640 k-points) to 47 s (20 atoms, 320 k-points) on 16 vCPUs, summing to 2.5 min.", "Our DFT code, r²SCAN relaxation, 3 runs: from 9 s (10 atoms, 288 k-points, spin-polarised, 6 steps) to 27 s (20 atoms, 320 k-points, 4 steps) on 16 vCPUs, summing to 47 s.", "Our DFT code, r²SCAN single point, 4 runs (spin-polarised): from 61 s (10 atoms, 640 k-points) to 12 min (20 atoms, 252 k-points) on 16 vCPUs (Intel Xeon), summing to 23 min.", "Our DFT code, r²SCAN relaxation (10 atoms, 640 k-points, 4 steps): 80 s on 16 vCPUs (Intel Xeon).", "Our DFT code, r²SCAN single point with band energies (10 atoms, 288 k-points, bands at 136 k-points): 8 s on 16 vCPUs (Intel Xeon).", "Our DFT code, r²SCAN single point with density of states (10 atoms, 150 k-points, 1,200-point k-mesh for the density of states): 15 s on 4 vCPUs (Intel Xeon).", "Our DFT code, r²SCAN+SOC single point with density of states (10 atoms, 150 k-points, 1,200-point k-mesh for the density of states): 9 s on 16 vCPUs (AMD EPYC).", "Together these used 7.6 vCPU-hours."]}}